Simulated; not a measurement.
{"formula": "Sr(ClO3)2", "space_group": "Fdd2", "property": "refractive index and optical absorption", "method": {"name": "r²SCAN by independent particles, moved to HSE06's gap, without excitons, local fields, phonons or spin–orbit coupling", "program": "dft", "known_error": "In our tests on 54 crystals with direct gaps over 1.2 eV, it missed the refractive index measured below the gap by 3% on average, while Abbe numbers were about a quarter too high, and absorption near the edge was often only half the measured."}, "notes": ["The onsets share the error of HSE06's gap. In our tests on 19 crystals other than halides to which it gave over 6 eV, HSE06 missed the measured gap, mostly an edge of absorption, by 0.65 eV on average, and was usually too narrow.", "Coordinates of k are in the reciprocal axes of the conventional cell.", "The remaining notes are on the crystal's structure and ground state.", "The gap in r²SCAN is typically 20 to 30% too narrow, by our tests."], "structure": {"cell": {"a": 11.528, "b": 12.619, "c": 7.466}, "sites": [["Sr", "8a", 0, 0, 0], ["Cl", "16b", 0.0533, 0.2309, 0.6862], ["O", "16b", 0.0116, 0.368, 0.231], ["O", "16b", 0.0407, 0.1927, 0.1297], ["O", "16b", 0.1224, 0.2088, 0.5243]], "relaxed_in": "r²SCAN", "starting_structure": "a calculated one from the Materials Project"}, "values": {"refractive_index_at_long_wavelengths": 1.66, "electronic_permittivity": 2.76, "refractive_index_at_589_nm": 1.68, "refractive_index_at_589_nm_by_polarisation": {"along a": 1.7, "along b": 1.71, "along c": 1.63}, "birefringence_at_long_wavelengths": 0.08, "birefringence_at_589_nm": 0.084, "abbe_number": 56, "onset_of_direct_absorption_at_1_per_μm_eV": 7.25, "onset_above_band_gap_eV": 0.15, "onset_of_direct_absorption_at_10_per_μm_eV": 7.28, "direct_absorption_at_589_nm_per_μm": 0, "efficiency_of_an_ideal_solar_cell_0.5_μm_thick_by_direct_absorption_percent": 0.0}, "ground_state": {"method": "r²SCAN", "program": "dft", "energy_above_hull_meV_per_atom": 115, "magnetic_order": "none"}, "notes_on_the_results": {"notes": ["Every transition is moved up by 1.27 eV, which makes the least direct gap 7.25 eV, as in HSE06. The band gap in HSE06 is 7.10 eV, and without phonons nothing is absorbed between the two.", "The transition across r²SCAN's least direct gap, at a point near k = (0.67, 0, 0), is weak: its Kane energy 2|p|²/m is 0.92 eV, as a mean over polarisations (0.22 along a, 2.1 along b and 0.49 along c). That is summed over the 2 transitions within about 0.03 eV of the lowest. The first transition at that point whose mean Kane energy is 1 eV or more lies 0.53 eV higher. But absorption is strong just above that gap, so the transition across the least direct gap doesn't describe the edge.", "Up to 14 eV, the mean ε₂, smoothed, has peaks of 3.5 at 8.0 eV and 4.5 at 10.6 eV."]}, "run_times": {"this_property": ["HSE06 single point with band energies (18 atoms, 3×3×3 k-mesh, bands at 5 k-points): 25 s on 16 vCPUs (AMD EPYC).", "r²SCAN single point with independent-particle optics, 2 runs (18 atoms, 4×4×4 k-mesh): 24 s (1 k-point for the optics, 49 empty bands) and 3.6 min (71 empty bands) on 4 vCPUs (AMD EPYC).", "Together these used 23 vCPU-minutes."]}}